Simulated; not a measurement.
{"formula": "TlIn2Br2Cl", "space_group": "I4/mmm", "property": "electric field gradients and quadrupole couplings", "method": {"name": "r²SCAN+rVV10", "program": "dft", "known_error": "In our tests on 74 crystals, 83 quadrupole couplings of various elements lay typically 10% from the measured ones, and within 25% four times in five, though small ones can be far off."}, "notes": ["The gradients are for atoms at rest. Vzz is the tensor's principal value of largest size. A coupling is the size of eQVzz/h, for the isotope's tabulated quadrupole moment Q (Stone, IAEA, INDC(NDS)-0833, 2021).", "Spin–orbit coupling is left out, which can move the gradients at and beside Tl and In. In our tests it moved some heavy elements' by next to nothing, and Bi's in Bi₂Se₃ by over half.", "We haven't compared a gradient at Tl with measurement, so the known error doesn't cover it.", "The remaining notes are on the crystal's structure and ground state.", "Without spin–orbit coupling, the gap in r²SCAN+rVV10 of a halide of Tl or Pb is typically about 10% too narrow.", "With spin–orbit coupling a gap in r²SCAN+rVV10 is usually too narrow, so it needn't be nearer the real one than the gap without."], "values": {"sites": {"Tl": {"Vzz_1e21_V_per_m2": -3.81, "asymmetry": 0.0}, "In": {"Vzz_1e21_V_per_m2": 0.96, "asymmetry": 0.0, "isotope": "115In", "quadrupole_coupling_size_MHz": 17.9, "highest_NQR_line_MHz": 2.98}, "Br": {"Vzz_1e21_V_per_m2": -0.24, "asymmetry": 0.0, "isotope": "79Br", "quadrupole_coupling_size_MHz": 1.82, "highest_NQR_line_MHz": 0.91}, "Cl": {"Vzz_1e21_V_per_m2": 0.072, "asymmetry": 0.0, "Vzz_axis": "along c (towards a neighbouring In)", "isotope": "35Cl", "quadrupole_coupling_size_MHz": 0.142, "highest_NQR_line_MHz": 0.071}}}, "structure": {"cell": {"a": 4.586, "c": 19.461}, "sites": [["Tl", "2a", 0, 0, 0], ["In", "4e", 0, 0, 0.3377], ["Br", "4e", 0, 0, 0.1701], ["Cl", "2b", 0, 0, 0.5]], "relaxed_in": "r²SCAN+rVV10", "starting_structure": "a calculated one from the Alexandria database"}, "ground_state": {"method": "r²SCAN+rVV10", "program": "dft", "energy_above_hull_meV_per_atom": 75, "magnetic_order": "none"}, "notes_on_the_results": {"notes": ["By Löwdin's projections, Cl's p orbital along the axis of Vzz holds 1.81 electrons, and the two across it 1.82 each on average. These counts move charge from anions to cations, so they compare only between sites with like neighbours, and to about 0.03 electron. In our tests an imbalance of under 0.2 electron followed the gradient poorly."]}, "run_times": {"this_property": ["r²SCAN+rVV10 single point with electric field gradients (6 atoms, 243 k-points): 16 s on 4 vCPUs (Intel Xeon).", "r²SCAN+rVV10 single point (6 atoms, 243 k-points): 26 s on 4 vCPUs (Intel Xeon).", "Together these used 2.8 vCPU-minutes."]}}